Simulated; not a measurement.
{"formula": "BiInSn2S5", "space_group": "Cmc2_1", "property": "refractive index and optical absorption", "method": {"name": "r²SCAN+rVV10 by independent particles, moved to HSE06's gap, without excitons, local fields, phonons or spin–orbit coupling", "program": "dft", "known_error": "In our tests on 54 crystals with direct gaps over 1.2 eV, it missed the refractive index measured below the gap by 3% on average, while Abbe numbers were about a quarter too high, and absorption near the edge was often only half the measured."}, "notes": ["Local fields would lower the index and the absorption most for light polarised perpendicular to its layers. In our tests on four layered semiconductors, that index less the one within the layers was 0.2 to 0.6 too high, so a large birefringence may be half the real one, and a small one many times too small or of the wrong sign. If p, d or f levels of Bi form a band edge, spin–orbit coupling mixes them, which can brighten a weak or forbidden transition, though not one that parity forbids, and can shrink the spread between polarisations.", "The onsets share the error of HSE06's gap. In our tests on 56 compounds of Tl, Pb or Bi, HSE06 without spin–orbit coupling missed the measured gap by 0.5 eV on average, and was usually too wide.", "Coordinates of k are in the reciprocal axes of the conventional cell.", "The remaining notes are on the crystal's structure and ground state.", "Without spin–orbit coupling, the gap in r²SCAN+rVV10 of a compound of Pb, Bi or Po can be far wider than the real one, as it is in PbTe and Bi₂Te₃.", "With spin–orbit coupling a gap in r²SCAN+rVV10 is usually too narrow, so it needn't be nearer the real one than the gap without."], "caution": "Some of these results are doubtful; see the notes after them.", "structure": {"cell": {"a": 3.944, "b": 17.639, "c": 12.888}, "sites": [["Bi", "4a", 0, 0.2023, 0], ["In", "4a", 0, 0.4598, 0.4087], ["Sn", "4a", 0, 0.1331, 0.292], ["Sn", "4a", 0, 0.1327, 0.646], ["S", "4a", 0, 0.0361, 0.0248], ["S", "4a", 0, 0.2875, 0.6574], ["S", "4a", 0, 0.3219, 0.3503], ["S", "4a", 0, 0.3567, 0.0042], ["S", "4a", 0, 0.4682, 0.749]], "relaxed_in": "r²SCAN+rVV10", "starting_structure": "a calculated one from the Alexandria database"}, "values": {"refractive_index_at_long_wavelengths": 3.28, "electronic_permittivity": 10.8, "refractive_index_at_589_nm": 4.09, "refractive_index_at_589_nm_by_polarisation": {"along a": 4.48, "along b": 3.65, "along c": 4.1}, "birefringence_at_long_wavelengths": 0.25, "birefringence_at_589_nm": 0.828, "abbe_number": null, "onset_of_direct_absorption_at_1_per_μm_eV": 1.79, "onset_above_band_gap_eV": 0.07, "onset_of_direct_absorption_at_10_per_μm_eV": 2.28, "direct_absorption_at_589_nm_per_μm": 5.7, "efficiency_of_an_ideal_solar_cell_0.5_μm_thick_by_direct_absorption_percent": 25.7}, "ground_state": {"method": "r²SCAN+rVV10", "program": "dft", "energy_above_hull_meV_per_atom": 62, "magnetic_order": "none"}, "notes_on_the_results": {"notes": ["Every transition is moved up by 0.31 eV, which makes the least direct gap 1.79 eV, as in HSE06. The band gap in HSE06 is 1.71 eV, and without phonons nothing is absorbed between the two.", "The transition across r²SCAN+rVV10's least direct gap, at the zone-boundary point k = (0, 1, 0), is weak: its Kane energy 2|p|²/m is 0.24 eV, as a mean over polarisations (0.00 along a, 0.00 along b and 0.73 along c). The first transition at that point whose mean Kane energy is 1 eV or more lies 0.90 eV higher.", "Some polarisation reaches 1 per μm at 1.79 eV, and at 1.92 eV all of them do, a spread of 0.14 eV. By axis, it is first reached at 1.92 eV along a, 1.90 eV along b and 1.79 eV along c.", "Up to 9 eV, the mean ε₂, smoothed, has a peak of 18 at 3.9 eV.", "Light of 589 nm lies above the direct gap, so the index there is the real part of a complex one, which we haven't tested and which can change fast with the wavelength. The mean index rises by 0.4133 from 656 to 486 nm, for an Abbe number of 7.5, which doesn't count, since the crystal absorbs at or near those wavelengths.", "Sunlight (AM1.5G) offers 22.1 mA/cm² above the band gap of 1.71 eV, of which a film 500 nm thick on a mirror, with no reflection at its front, absorbs 19.8 by direct transitions. With only the radiative loss of a perfect absorber with that gap, a film's efficiency would be 25.7%.", "Spin–orbit coupling, which is left out, narrows the least direct gap by 0.46 eV, and may move the onsets by as much. The absorption at 589 nm could then be much stronger. A solar cell's efficiency could be far from this one."]}, "run_times": {"this_property": ["HSE06 single point with band energies (18 atoms, 60 k-points, bands at 8 k-points): 60 s on 32 vCPUs (AMD EPYC).", "r²SCAN+rVV10 single point with independent-particle optics, 2 runs (18 atoms, 81 k-points): 23 s (1 k-point for the optics, 27 empty bands) and 4.0 min (82 empty bands) on 16 vCPUs (AMD EPYC).", "Together these used 1.7 vCPU-hours."]}}